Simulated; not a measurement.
{"formula": "Gd2Si2O7", "space_group": "P-1", "property": "lattice thermal conductivity", "of": {"temperature_K": 600}, "method": {"name": "the phonons' Boltzmann equation with three-phonon, four-phonon and isotope scattering but none by spins, and wave-like tunnelling between branches, on forces from r²SCAN", "program": "The DFT code, phono3py 4.13 and FourPhonon 1.3, with our own scripts for the force constants", "known_error": "In our test of r²SCAN near 300 K on 7 crystals with such strongly damped phonons, it was typically a factor of 1.4 from the measured value, and mostly too low. None of those was a metal or a magnet, or held hydrogen."}, "notes": ["The conductivity is a mean over directions, for the perfect lattice as it is at 0 K, whether or not that survives to this temperature.", "The force constants were fitted to the forces in 142 randomly displaced supercells, with Born charges found by perturbation theory with PBEsol, on the crystal as relaxed in that.", "The forces are those of the ferrimagnetic state that was calculated, at 0 K. Heat that the spins carry is left out, and so is their scattering of phonons. That scattering would lower the lattice's part, above all where the spins are disordered. In our test at 300 K, MnF₂, MnO and MnTe, and NiO and Fe₂O₃ with a U, came out at 0.7 to 1.4 times their measured conductivities, but Cr₂O₃ at 3.4 times.", "The strongest bonds set the cubic forces' share, which says little of a loosely held atom.", "The carriers' medians are weighted by the heat that each mode carries, and that of the free path needn't be the product of the other two. These medians follow whichever modes still carry the heat, so more scattering can raise them.", "Branches are counted from the lowest at each wavevector.", "The phonons' mesh has 75 wavevectors, and a listed mode's share of the heat is that of all its equivalent wavevectors together. The modes nearest Γ also stand for the longer waves that the mesh misses, so their shares, and those of the lowest frequencies, depend on the mesh. The four-phonon rates are sampled at random, so the lifetime and share of a mode that is scattered mostly that way can be far off.", "Tunnelling between branches is in the conductivity, and is left out of the shares of the heat and of the medians.", "The grains' walls are taken to scatter every phonon. The values by axis within one grain have the bulk crystal's tunnelling.", "An element's sites are numbered in the order in which the structure lists them.", "The heat capacity and the diffusivity too are the vibrations' alone.", "Wavevectors q are in the reciprocal axes of the conventional cell.", "The remaining notes are on the crystal's structure and ground state.", "The gap in r²SCAN is typically 20 to 30% too narrow, by our tests.", "r²SCAN can choose the wrong magnetic order, or give one to a crystal that really has none."], "caution": "Some of these results are doubtful; see the notes after them.", "structure": {"cell": {"a": 6.679, "b": 6.713, "c": 12.137, "alpha": 94.05, "beta": 90.74, "gamma": 91.53}, "sites": [["Gd", "2i", 0.0518, 0.3267, 0.1165], ["Gd", "2i", 0.118, 0.0873, 0.3598], ["Gd", "2i", 0.3317, 0.8254, 0.1068], ["Gd", "2i", 0.3659, 0.2313, 0.6312], ["Si", "2i", 0.1476, 0.6244, 0.3839], ["Si", "2i", 0.1528, 0.151, 0.8834], ["Si", "2i", 0.3754, 0.7308, 0.5955], ["Si", "2i", 0.4883, 0.67, 0.8248], ["O", "2i", 0.0007, 0.6667, 0.0819], ["O", "2i", 0.0025, 0.9904, 0.8149], ["O", "2i", 0.0328, 0.2322, 0.5721], ["O", "2i", 0.0773, 0.419, 0.3164], ["O", "2i", 0.2276, 0.91, 0.6215], ["O", "2i", 0.2329, 0.0869, 0.0016], ["O", "2i", 0.2894, 0.7759, 0.3157], ["O", "2i", 0.2888, 0.5757, 0.493], ["O", "2i", 0.3028, 0.7101, 0.9059], ["O", "2i", 0.3431, 0.2142, 0.8127], ["O", "2i", 0.3588, 0.4867, 0.1277], ["O", "2i", 0.3784, 0.1376, 0.2093], ["O", "2i", 0.3991, 0.5801, 0.6968], ["O", "2i", 0.4168, 0.173, 0.4453]], "relaxed_in": "r²SCAN", "starting_structure": "a measured one from the Crystallography Open Database"}, "values": {"conductivity_W_per_m_K": 1.2, "conductivity_by_axis_W_per_m_K": {"a": 1.2, "b": 1.2, "c": 1.2}, "principal_conductivities_W_per_m_K": [1.1, 1.2, 1.3], "isotopically_pure_conductivity_W_per_m_K": 1.2, "conductivity_in_100_nm_grains_W_per_m_K": 1.2, "conductivity_by_axis_within_one_100_nm_grain_W_per_m_K": {"a": 1.2, "b": 1.2, "c": 1.1}, "frequency_below_which_heat_is_carried_in_100_nm_grains_cm-1": {"50%": 72, "90%": 406}, "percent_of_heat_by_the_lowest_three_branches_in_100_nm_grains": 40, "lattice_thermal_diffusivity_mm2_per_s": 0.41, "isochoric_heat_capacity_MJ_per_m3_K": 2.98, "heat_carriers": {"median_free_path_nm": 3.4, "median_speed_km_per_s": 2.0, "median_lifetime_ps": 1.6, "percent_of_heat_capacity_that_carries_half_the_heat": 1.0}, "frequency_below_which_heat_is_carried_cm-1": {"50%": 67, "90%": 361}, "percent_of_heat_by_frequency_cm-1": {"0 to 100": 72, "100 to 200": 12, "200 to 300": 5, "300 to 400": 2, "400 to 500": 2, "500 to 600": 3, "over 600": 4}, "percent_of_heat_by_branch": {"1": 17, "2": 24, "3": 4, "4": 4, "5": 3, "6": 3, "7 to 132": 46}, "modes_that_carry_the_most_heat": [{"branch": 2, "at": "q = (1/5, 0, 0)", "equivalent_wavevectors": 2, "frequency_cm-1": 29, "speed_km_per_s": 2.7, "lifetime_ps": 11, "percent_of_heat": 5.4}, {"branch": 2, "at": "q = (0, 1/5, 0)", "equivalent_wavevectors": 2, "frequency_cm-1": 29, "speed_km_per_s": 2.7, "lifetime_ps": 11, "percent_of_heat": 5.2}, {"branch": 2, "at": "q = (0, 0, 1/3)", "equivalent_wavevectors": 2, "frequency_cm-1": 27, "speed_km_per_s": 2.7, "lifetime_ps": 8.6, "percent_of_heat": 4.0}, {"branch": 1, "at": "q = (0, 1/5, 0)", "equivalent_wavevectors": 2, "frequency_cm-1": 24, "speed_km_per_s": 2.7, "lifetime_ps": 5.6, "percent_of_heat": 2.7}, {"branch": 10, "at": "q = (1/5, 0, 1/3)", "equivalent_wavevectors": 2, "frequency_cm-1": 86, "speed_km_per_s": 4.6, "lifetime_ps": 2.3, "percent_of_heat": 2.7}, {"branch": 2, "at": "q = (0, 1/5, −1/3)", "equivalent_wavevectors": 2, "frequency_cm-1": 45, "speed_km_per_s": 3.4, "lifetime_ps": 3.4, "percent_of_heat": 2.3}, {"branch": 1, "at": "q = (1/5, 1/5, 0)", "equivalent_wavevectors": 2, "frequency_cm-1": 39, "speed_km_per_s": 2.5, "lifetime_ps": 4.7, "percent_of_heat": 1.6}, {"branch": 1, "at": "q = (1/5, 0, 0)", "equivalent_wavevectors": 2, "frequency_cm-1": 27, "speed_km_per_s": 2.5, "lifetime_ps": 3.8, "percent_of_heat": 1.6}], "heat_capacity_weighted_anharmonic_linewidth_percent_of_frequency": 4.6, "cubic_forces_at_classical_thermal_displacements_percent_of_harmonic": 19, "four_phonon_percent_of_heat_carrying_phonons_scattering": 20, "tunnelling_percent_of_conductivity": 52}, "ground_state": {"method": "r²SCAN", "program": "dft", "energy_above_hull_meV_per_atom": 0, "magnetic_order": "ferrimagnetic", "kind_of_order_is_decided_in_this_method": false}, "notes_on_the_results": {"notes": ["The direction of the lowest principal value lies 35° from c.", "The conductivity would be 14% higher without four-phonon scattering, and unchanged in the relaxation-time approximation.", "Our own correction for the longest sound waves, which phono3py's mesh samples poorly, gives 8% of the conductivity.", "Tunnelling isn't calculated again for the mean values without four-phonon scattering, with one isotope of each element and in grains, but is held at 0.63 W/(m K).", "By the fitted force constants, the lowest optical mode at Γ is 43 cm⁻¹, moving the atoms mostly along b, with 83% of its kinetic energy on Gd (65% on Gd4 and 13% on Gd2) and 11% on O; and the lowest mode of the waves that double the cell, at q = (0, 0, 1/2), is 16 cm⁻¹, moving the atoms mostly along b, with 74% of its kinetic energy on Gd (31% on Gd4 and 19% on Gd3) and 18% on O. Under 40 cm⁻¹ the fit can be off by tens of cm⁻¹, and can hide a weak instability.", "At 600 K its phonons are strongly damped. Heat then also shifts their frequencies, which is left out, and can change the value by a third or more.", "A separate calculation of its harmonic spectrum, by frozen waves, found no imaginary mode at its own wavevectors.", "The remaining notes are on the crystal's structure and ground state.", "The magnetic order is undecided, since the lowest states are too close to rank with confidence. Its opposed Gd moments are equal, as in an antiferromagnet, and it counts as ferrimagnetic only because no symmetry relates their sites."]}, "run_times": {"this_property": ["Drawing of randomly displaced supercells: 13 s on 4 vCPUs (Intel Xeon).", "r²SCAN single point, 146 runs (spin-polarised): from 29 s (132 atoms, 2 k-points) to 5.7 min (220 atoms, 6 k-points) on 16 vCPUs (AMD EPYC), summing to 2.9 h.", "PBEsol single point, 2 runs (44 atoms, spin-polarised): 96 s (18 k-points) and 4.8 min (90 k-points) on 4 vCPUs (Intel Xeon).", "PBEsol relaxation (44 atoms, 18 k-points, spin-polarised, 8 steps): 1.7 min on 4 vCPUs (AMD EPYC 9R45).", "PBEsol single point with band energies, 2 runs (44 atoms, 90 k-points, spin-polarised): 5 s (bands at 52 k-points) and 6 s (bands at 105 k-points) on one H100 GPU.", "PBEsol DFPT permittivity and Born charges with their ground state (44 atoms, 18 k-points, 32-point k-mesh for the field's response in a reduced basis, spin-polarised): 9.9 min on 16 vCPUs (AMD EPYC).", "phono3py and FourPhonon, phonon Boltzmann transport with three-phonon scattering and randomly sampled four-phonon processes, after a fit of force constants to given forces (44 atoms, 75 three-phonon q-points): 48 min on 16 vCPUs (AMD EPYC).", "Together these used 62 vCPU-hours and 11 s of an H100."]}}